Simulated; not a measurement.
{"formula": "MoP2", "space_group": "C2/m", "property": "orbital make-up of the electronic states", "method": {"name": "r²SCAN, with Löwdin's projections of the states", "program": "our DFT code", "known_error": "In our tests on 61 crystals, our DFT code and VASP agreed within 0.05 eV on a centre and 1 point on a share nine times in ten, but another choice of orbitals often changes a share by 10 to 60% of itself, and typically moves a centre by 0.1 eV, or by 0.3 for an early metal's d and 0.7 for a metal's p."}, "notes": ["Our DFT code projects the states on free atoms' orbitals, made orthogonal by Löwdin's method, and our own script averages over energy, so counts and shares are approximate.", "A shell's centre is the mean energy of the middle 80% of its filled states, over all its element's atoms, and its marks are the means around their 10% and 90% points. Its count includes its share of the bonds, so a formally empty shell has one too.", "Energies are from the Fermi level, and states are counted down to −17 eV. A shell may have gaps between its marks, so its centre is a mean and needn't be a level. Weight in a distant band can pull a mark far out, and the centre too.", "Densities of states are of both spins, and are converged to about 5%, except beside narrow peaks and in dips. Those at the Fermi level are averaged over about 0.1 eV, so beside a steep edge they take in its tail.", "The rest of the states lies in shells that aren't named, such as most elements' outer s, or in no orbital, as between the atoms. Most metals' empty p shells aren't projected on, so their neighbours' counts and shares take in part of that weight."], "caution": "The crystal's structure or ground state is in some doubt; see the notes after the results.", "values": {"filled_shells": {"Mo 4d": {"electrons_per_atom": 5.5, "centre_eV": -3.51, "lower_mark_eV": -8.5, "upper_mark_eV": -0.8}, "P 3p": {"electrons_per_atom": 3.3, "centre_eV": -4.65, "lower_mark_eV": -9.2, "upper_mark_eV": -2.1}}, "states_at_the_fermi_level_per_eV_per_atom": 0.22, "mean_states_per_eV_per_atom_in_ranges_from_the_fermi_level": {"−1.5 to 0 eV": 0.26, "−0.3 to 0 eV": 0.22, "0 to 0.3 eV": 0.24, "0 to 1.5 eV": 0.38}, "shares_at_the_fermi_level_percent": {"Mo 4d": 60, "P 3p": 29, "the rest": 11}, "states_at_the_fermi_level_per_eV_per_atom_of_its_element": {"Mo 4d": 0.39, "P 3p": 0.093}}, "structure": {"cell": {"a": 8.479, "b": 3.17, "c": 7.489, "beta": 119.23}, "sites": [["Mo", "4i", 0.1582, 0, 0.2065], ["P", "4i", 0.1391, 0, 0.5254], ["P", "4i", 0.3982, 0, 0.096]], "relaxed_in": "r²SCAN", "starting_structure": "a calculated one from the Alexandria database"}, "ground_state": {"method": "r²SCAN", "program": "our DFT code", "energy_above_hull_meV_per_atom": 35, "magnetic_order": "none"}, "notes_on_the_results": {"notes": ["Within 1.5 eV of the Fermi level the density of states, per eV and atom and averaged over about 0.1 eV, is highest (0.63) at the upper end of that range. Within 1.5 eV of the Fermi level it is lowest (0.11) at −1.10 eV.", "The remaining notes are on the crystal's structure and ground state.", "The crystal lies 35 meV per atom above another structure of this formula, one from the Materials Project in space group Cmc2_1."]}, "run_times": {"this_property": ["Our DFT code, r²SCAN single point with density of states (6 atoms, 12×12×12 k-mesh, 22×22×22 k-mesh for the density of states): 40 s on 16 vCPUs (AMD EPYC)."]}}